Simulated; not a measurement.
{"formula": "ZnGeN2", "space_group": "P2_1/c", "property": "elastic stiffness", "method": {"name": "r²SCAN, from the stresses under strains of about 1% with the atoms relaxed, at 0 K", "program": "dft", "known_error": "In our tests of r²SCAN on semiconductors and insulators without moments, the bulk modulus was typically 6% from the measured one (167 crystals), and the shear modulus 4%, mostly too high (57)."}, "notes": ["The constants are the independent ones, in Voigt's notation, with x along a and y in the plane of a and b.", "The first three moduli are a polycrystal's, as Hill's means of Reuss's and Voigt's bounds, and they give the sound speeds and the Debye temperature. The hydrostatic bulk modulus is a single crystal's, in the limit of zero pressure. The minimum conductivity is Cahill's estimate of what vibrations alone would carry in the same solid fully disordered, at high temperature, and isn't the crystal's.", "An elastically stable crystal can still have unstable vibrations.", "The remaining notes are on the crystal's structure and ground state.", "The gap in r²SCAN is typically 20 to 30% too narrow, by our tests."], "values": {"bulk_modulus_GPa": 169, "shear_modulus_GPa": 80.6, "young_modulus_GPa": 209, "poisson_ratio": 0.29, "elastically_stable": true, "elastic_constants_GPa": {"C11": 244, "C12": 113, "C13": 98.3, "C22": 274, "C23": 130, "C33": 333, "C44": 91.1, "C55": 75.0, "C66": 71.6, "C15": 3.9, "C25": 1.5, "C35": 0.7, "C46": 6.2}, "density_g_per_cm3": 5.77, "hydrostatic_bulk_modulus_GPa": 167, "bulk_modulus_bounds_GPa": [167, 171], "shear_modulus_bounds_GPa": [79.6, 81.5], "universal_anisotropy_index": 0.14, "bulk_over_shear_modulus": 2.1, "young_moduli_along_x_y_z_GPa": [190, 197, 261], "linear_compressibilities_along_x_y_z_per_TPa": [2.64, 1.84, 1.5], "longitudinal_sound_speed_km_per_s": 6.92, "transverse_sound_speed_km_per_s": 3.74, "mean_sound_speed_km_per_s": 4.17, "debye_temperature_K": 543, "minimum_lattice_thermal_conductivity_W_per_m_K": 1.5}, "structure": {"cell": {"a": 5.477, "b": 6.381, "c": 5.47, "beta": 91.22}, "sites": [["Zn", "4e", 0.1751, 0.1325, 0.4063], ["Ge", "4e", 0.3327, 0.6373, 0.4156], ["N", "4e", 0.2038, 0.6468, 0.101], ["N", "4e", 0.3206, 0.1218, 0.0766]], "relaxed_in": "r²SCAN", "starting_structure": "a calculated one from the Alexandria database"}, "ground_state": {"method": "r²SCAN", "program": "dft", "energy_above_hull_meV_per_atom": 81, "magnetic_order": "none"}, "notes_on_the_results": {"notes": ["The remaining notes are on the crystal's structure and ground state.", "The crystal lies 81 meV per atom above another structure of this formula, a measured one (COD 1528213) in space group Pna2_1."]}, "run_times": {"this_property": ["r²SCAN relaxation in a fixed cell for the elastic constants, 9 runs (16 atoms, 96 k-points): from 7 s (1 step) to 17 s (5 steps) on 16 vCPUs (AMD EPYC), summing to 2.0 min."]}}